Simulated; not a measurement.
{"formula": "C16H16N2O5Zn", "space_group": "P-1", "property": "band gap", "method": {"name": "HSE06, without phonons or spin–orbit coupling, but for the values that name the coupling", "program": "dft", "known_error": "In our tests on crystals other than halides to which it gave 4 to 6 eV, HSE06 missed 14 measured band gaps by 0.4 eV on average, nearly always too narrow, and 28 edges of absorption by as much, either way."}, "notes": ["Coordinates of k are in the reciprocal axes of the conventional cell."], "structure": {"cell": {"a": 8.127, "b": 9.413, "c": 10.894, "alpha": 88.89, "beta": 109.54, "gamma": 103.2}, "sites": [["N", "2i", 0.1632, 0.0431, 0.3151], ["N", "2i", 0.1694, 0.7637, 0.1369], ["H", "2i", 0.0384, 0.282, 0.0384], ["H", "2i", 0.1265, 0.6013, 0.8521], ["H", "2i", 0.1553, 0.5747, 0.6225], ["H", "2i", 0.1484, 0.9759, 0.4934], ["H", "2i", 0.1929, 0.129, 0.1458], ["H", "2i", 0.2774, 0.221, 0.605], ["H", "2i", 0.299, 0.782, 0.6016], ["H", "2i", 0.3158, 0.8723, 0.7243], ["H", "2i", 0.3283, 0.3821, 0.2437], ["H", "2i", 0.3277, 0.5541, 0.4436], ["H", "2i", 0.39, 0.7997, 0.3058], ["H", "2i", 0.3979, 0.5377, 0.8613], ["H", "2i", 0.3959, 0.4794, 0.5959], ["H", "2i", 0.4048, 0.3495, 0.0281], ["H", "2i", 0.4434, 0.0529, 0.1089], ["H", "2i", 0.4285, 0.3178, 0.7885], ["Zn", "2i", 0.0203, 0.8523, 0.2178], ["C", "2i", 0.004, 0.6474, 0.3765], ["C", "2i", 0.0436, 0.4903, 0.5622], ["C", "2i", 0.0972, 0.7078, 0.013], ["C", "2i", 0.1887, 0.0692, 0.4415], ["C", "2i", 0.1889, 0.642, 0.9533], ["C", "2i", 0.2132, 0.1551, 0.2472], ["C", "2i", 0.2631, 0.2072, 0.5032], ["C", "2i", 0.2764, 0.0503, 0.9026], ["C", "2i", 0.288, 0.2959, 0.3027], ["C", "2i", 0.315, 0.325, 0.4338], ["C", "2i", 0.3365, 0.7524, 0.2064], ["C", "2i", 0.3632, 0.6315, 0.0241], ["C", "2i", 0.4017, 0.4759, 0.4972], ["C", "2i", 0.4353, 0.6862, 0.154], ["C", "2i", 0.4352, 0.0252, 0.0104], ["C", "2i", 0.473, 0.567, 0.9645], ["O", "2i", 0.1154, 0.3296, 0.7287], ["O", "2i", 0.153, 0.7361, 0.424], ["O", "2i", 0.1689, 0.1068, 0.9395], ["O", "2i", 0.2521, 0.0214, 0.7859], ["O", "2i", 0.3572, 0.7935, 0.6957]], "relaxed_in": "r²SCAN+rVV10", "starting_structure": "a measured one from the Crystallography Open Database"}, "values": {"band_gap_eV": 4.7, "gap_type": "indirect, but nearly direct", "valence_top_at": "zone-boundary point k = (0, 0.5, −0.5)", "conduction_bottom_at": "zone-boundary point k = (0.5, −0.5, 0)", "least_direct_gap_eV": 4.72, "least_direct_gap_at": "zone-boundary point k = (0, 0.5, −0.5)", "band_gap_with_spin_orbit_eV": 4.7}, "ground_state": {"method": "r²SCAN+rVV10", "program": "dft", "energy_above_hull_meV_per_atom": 173, "band_gap_eV": 3.4, "magnetic_order": "none"}, "notes_on_the_results": {"notes": ["Spin–orbit coupling doesn't change the gap in r²SCAN on this structure, and so is taken not to change HSE06's."]}, "run_times": {"this_property": ["HSE06 single point with band energies (80 atoms, 12 k-points, bands at 7 k-points): 44 s on 32 vCPUs (AMD EPYC).", "r²SCAN single point, 2 runs (80 atoms): 10 s (12 k-points) and 31 s (60 k-points) on 16 vCPUs (AMD EPYC).", "r²SCAN single point with band energies, 3 runs (80 atoms, 12 k-points): from 15 s (bands at 15 k-points) to 42 s (bands at 96 k-points) on 16 vCPUs (AMD EPYC), summing to 92 s.", "r²SCAN+SOC single point with band energies (80 atoms, 12 k-points, with a search for the band edges over many further k-points): 37 s on 16 vCPUs (AMD EPYC).", "Together these used 69 vCPU-minutes.", "Of these, the runs added for a study of the band edges with spin–orbit coupling (methods run: r²SCAN, r²SCAN+SOC) used 45 vCPU-minutes.", "A calculation may also rest on runs that weren't added for it."]}}